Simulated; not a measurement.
{"formula": "SnWO4", "space_group": "P2_13", "property": "piezoelectric response", "method": {"name": "r²SCAN, from the Berry phases and stresses of strained cells, the Born charges and the vibrations at Γ, at 0 K", "program": "dft", "known_error": "In our tests of r²SCAN on three crystals like wurtzite, d₃₃ was 2 to 20% from the measured one, and a soft crystal's coefficients, or those whose electrons' and atoms' parts largely cancel, can be much further off."}, "notes": ["The coefficients are the independent ones of one domain, in Voigt's notation, with x along a and y in the plane of a and b. e is for a held strain, and d for a free crystal.", "The values leave out spin–orbit coupling.", "The remaining notes are on the crystal's structure and ground state.", "A real form can lie above another if it is made at high pressure or temperature. DFT can also misrank two forms, as r²SCAN puts rutile above anatase, and hcp Co above bcc.", "In a wide-gap oxide of Ti, V, Nb, Ta, Mo or W, the gap in r²SCAN is typically 0 to 15% below the measured edge of absorption, by our tests.", "With spin–orbit coupling a gap in r²SCAN is usually too narrow, so it needn't be nearer the real one than the gap without."], "caution": "Some of these results are doubtful; see the notes after them.", "values": {"largest_longitudinal_e_C_per_m2": null, "largest_longitudinal_d_pC_per_N": null, "largest_shear_d_pC_per_N": null, "size_of_hydrostatic_d_pC_per_N": null, "largest_longitudinal_g_mV_m_per_N": null, "largest_thickness_coupling_k2_percent": null, "largest_shear_thickness_coupling_k2_percent": null, "largest_clamped_film_e31f_C_per_m2": null, "largest_harvesting_figure_GPa": null, "e_C_per_m2": null, "d_pC_per_N": null}, "structure": {"cell": {"a": 7.361}, "sites": [["Sn", "4a", 0.3374, 0.3374, 0.3374], ["W", "4a", 0.6637, 0.6637, 0.6637], ["O", "4a", 0.8017, 0.8017, 0.8017], ["O", "12b", 0.0495, 0.3648, 0.2754]], "relaxed_in": "r²SCAN", "starting_structure": "a calculated one from the Open Quantum Materials Database"}, "ground_state": {"method": "r²SCAN", "program": "dft", "energy_above_hull_meV_per_atom": 28, "magnetic_order": "none"}, "notes_on_the_results": {"notes": ["The numbers that follow are only as calculated, and are too unsure to count as results. A small error in the forces would change the coefficients e by more than a quarter, mostly through the vibration at 51 cm⁻¹. That vibration's kinetic energy is 68% O, 17% W and 15% Sn.", "Piezoelectric stress coefficient: e₁₄ = 0.06 C/m². Strain coefficient, for a free crystal, as calculated but too unsure to count: d₁₄ = 3.7 pC/N.", "Elastic constants, with the atoms free and no field: C₁₁ = 42.2, C₁₂ = 7.8 and C₄₄ = 17.1 GPa.", "The longitudinal e is largest in size along [111], at +0.07 C/m². Of that, −0.26 comes from the electrons with the atoms held, and +0.33 from the atoms' shifts, to which the vibration at 819 cm⁻¹ (88% O and 12% W, by kinetic energy) gives +0.33.", "A plate's most nearly longitudinal thickness vibration has a coupling k² of up to 0.1%, with the plate's normal along [111]. Along it, the static permittivity with the cell held is 14.7, and the stiffness against stretching is 42 GPa. A shear thickness vibration's k² is up to 0.2%, with the normal along (x, y, z) = (0.71, 0.00, 0.71). Its motion is along (x, y, z) = (0.00, 1.00, 0.00), with an e of 0.06 C/m² in size and a stiffness at zero field of 17.1 GPa. The static permittivity along that normal is 14.7.", "In a film that its substrate holds in the plane, the transverse coefficient e₃₁,f, which is the charge on its faces for a stretch in the plane, is up to 0.06 C/m² in size, with the film's normal along (x, y, z) = (0.20, 0.20, 0.96). With that normal, e₃₁,f is −0.06 C/m² for a stretch along (x, y, z) = (0.71, −0.71, 0.00), against +0.04 for one across that. Of the −0.06, +0.23 comes from the electrons with the atoms held, and −0.29 from the atoms' shifts, to which the vibration at 819 cm⁻¹ (88% O and 12% W, by kinetic energy) gives −0.28. The harvesting figure e₃₁,f²/ε is under 0.1 GPa.", "The strain coefficients d are too unsure to count one by one, since together they would change by more than a quarter with C₁₁, C₂₂, … C₆₆ each 1 GPa stiffer and the vibrations stiffer by their likely error. Most of that change comes from the vibrations, the lowest of which is at 49 cm⁻¹. So stiffened, the largest longitudinal d would be 2.8 pC/N, a plate's largest voltage coefficient g would be 22.6 mV m/N and the largest shear coefficient would be 4.8 pC/N. The crystal isn't polar, so an equal pressure on all sides gives no polarisation.", "No total e here reaches 0.1 C/m², and two programs' values can differ by 0.02 C/m², so e and the figures that follow from it are rough.", "Those oversensitive figures came out as follows: the largest longitudinal d 2.1 pC/N, a plate's largest g 16.1 mV m/N and the largest shear coefficient 3.7 pC/N.", "The remaining notes are on the crystal's structure and ground state.", "Another structure of this formula, a measured one (COD 9007595) in space group Pnna, lies 26 meV per atom below the crystal."]}, "run_times": {"this_property": ["r²SCAN DFPT Γ-point phonons, permittivity and Born charges with their ground state (24 atoms, 3×3×3 k-mesh, further k-points of its own for the field's response): 54 s on 16 vCPUs (AMD EPYC).", "r²SCAN single point with Berry-phase polarisation (24 atoms, 4×4×4 k-mesh): 47 s on 4 vCPUs (AMD EPYC).", "r²SCAN single point with Berry-phase polarisation, 2 runs (24 atoms, 4×4×4 k-mesh): 48 to 58 s each on 16 vCPUs (AMD EPYC).", "Together these used 46 vCPU-minutes."]}}